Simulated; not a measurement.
{"formula": "Au2O(SeO3)2", "space_group": "Pba2", "property": "quasiparticle band gap", "method": {"name": "G₀W₀ from r²SCAN, without phonons or spin–orbit coupling, but for the values that name the coupling", "program": "dft", "known_error": "In our tests on 16 compounds of silver, whose filled d levels lie near the valence top, G₀W₀ from r²SCAN was 0.2 eV narrower than the measured gap on average."}, "notes": ["For the gap with spin–orbit coupling, each band edge is moved as the coupling moves it in r²SCAN.", "Excitons absorb light below this gap: by some tens of meV in a covalent semiconductor, by up to several tenths of an eV in an oxide, and by 1 to 4 eV where molecular ions or separate groups, such as NO₂⁻ or VO₄³⁻, hold them.", "The DFT code gives the quasiparticle levels, and our own scripts extrapolate them in plane waves and k-points and interpolate them onto a denser mesh of k-points.", "Coordinates of k are in the reciprocal axes of the conventional cell."], "values": {"band_gap_eV": 3.09, "gap_type": "direct, or nearly so", "valence_top_at": "zone-boundary point k = (0, 0, 0.5)", "conduction_bottom_at": "zone-boundary point k = (0, 0, 0.5)", "least_direct_gap_eV": 3.09, "numerical_error_eV": 0.06, "quasiparticle_weight_at_valence_top": 0.71, "quasiparticle_weight_at_conduction_bottom": 0.76, "gap_between_the_same_states_in_r²SCAN_eV": 1.7, "gap_between_the_same_states_with_bare_exchange_eV": 11.3, "band_gap_with_spin_orbit_eV": 3.12, "gap_type_with_spin_orbit": "indirect, but nearly direct", "valence_top_with_spin_orbit_at": "zone-boundary point k = (0, 0.5, 0.5)", "least_direct_gap_with_spin_orbit_eV": 3.13}, "structure": {"cell": {"a": 6.911, "b": 11.419, "c": 3.977}, "sites": [["Au", "4c", 0.1927, 0.0645, 0], ["Se", "4c", 0.1059, 0.3271, 0.2644], ["O", "2a", 0, 0, 0.6879], ["O", "4c", 0.0324, 0.2107, 0.0148], ["O", "4c", 0.1223, 0.6247, 0.3614], ["O", "4c", 0.1587, 0.4173, 0.9298]], "relaxed_in": "r²SCAN+rVV10", "starting_structure": "a calculated one from the Materials Project"}, "ground_state": {"method": "r²SCAN+rVV10", "program": "dft", "energy_above_hull_meV_per_atom": 5, "band_gap_eV": 1.69, "band_gap_with_spin_orbit_eV": 1.72, "magnetic_order": "none"}, "notes_on_the_results": {"notes": ["G₀W₀ starts from r²SCAN without rVV10, whose gap on this structure is 1.70 eV.", "Other k-points, in another valley or along a flat band, lie so near an edge in energy that whether the gap is direct is too close to tell. Taken at face value, the valence band is about as high at the zone-boundary point k = (0, 0.5, 0.5) as at the zone-boundary point k = (0, 0, 0.5).", "On 20 k-points, with the screening and the empty bands cut off at 100 eV, G₀W₀'s gap is an unconverged 3.04 eV. Extrapolating the mesh, from 8 and 20 points, changes that by 0.00 eV. Extrapolating the basis, by runs with harder PAW files and cutoffs of up to 260 eV on a coarser mesh, and by a remainder that is fitted to higher cutoffs in small cells, changes it by +0.05 eV. An edge lies between the mesh's points, where the correction is interpolated. The numerical error is about ±0.06 eV, mostly from the basis."]}, "run_times": {"this_property": ["G₀W₀@r²SCAN quasiparticle energies with their ground state, 4 runs (22 atoms): from 58 s (8 k-points, 825 bands, 100 eV screening cutoff) to 2.8 min (2 k-points, 1,622 bands, 165 eV screening cutoff) on 4 vCPUs, summing to 6.4 min.", "G₀W₀@r²SCAN quasiparticle energies with their ground state, 2 runs (22 atoms): 82 s (2 k-points, 3,099 bands, 260 eV screening cutoff) and 97 s (20 k-points, 825 bands, 100 eV screening cutoff) on 16 vCPUs.", "r²SCAN+rVV10 single point with band energies, 2 runs (22 atoms, 30 k-points): 4 s (bands at 3 k-points) and 8 s (bands at 7 k-points) on 16 vCPUs (AMD EPYC).", "r²SCAN single point, 2 runs (22 atoms): 20 s (30 k-points) and 49 s (120 k-points) on 4 vCPUs (AMD EPYC).", "r²SCAN single point with band energies (22 atoms, 30 k-points, bands at 72 k-points): 19 s on 16 vCPUs (AMD EPYC).", "r²SCAN single point with band energies, 2 runs (22 atoms, 30 k-points): 22 s (bands at 8 k-points) and 32 s (bands at 26 k-points) on 4 vCPUs (AMD EPYC).", "r²SCAN+SOC single point with band energies (22 atoms, 30 k-points, with a search for the band edges over many further k-points): 24 s on 16 vCPUs (AMD EPYC).", "r²SCAN single point with band energies (22 atoms, 30 k-points, bands at 3 k-points): 11 s on 4 vCPUs (AMD EPYC 9R45).", "Together these used 97 vCPU-minutes."]}}